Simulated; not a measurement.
{"formula": "Ta3Al2", "space_group": "P4_132", "property": "optical response and colour of a metal", "method": {"name": "r²SCAN", "program": "dft", "known_error": "In our tests on 21 metals, its reflectance near 633 nm missed the measured one by 4 percentage points in the median, but by 19 to 28 in copper, TiN and AuAl₂, and in an earlier test by 38 in VN."}, "notes": ["The spectrum is that of independent particles, without local fields or spin–orbit coupling. The free electrons' damping isn't calculated, but taken as 0.1 eV. The transitions between bands are smeared by 0.1 eV, and their lifetimes, which would smooth peaks and dips, are left out.", "A reflectance is a flat surface's at normal incidence, and the colour is that of its mirror reflection in daylight. They and ε are means over polarisations. The film is free-standing and has that mean ε, and the sunlight is AM1.5G. The sphere is far smaller than the wavelength, and a value for a range is a mean over photon energy.", "The lowest plasmon is taken as the first energy at which ε₁ rises through zero with an ε₂ under 2, or under 5 if that zero is sharp. The strongest peak of energy loss can lie far higher. Over 8 eV ε₁ often grazes zero, so the plasmon can be many eV wide, and another zero could have counted. Its energy hasn't been tested against measurement."], "caution": "The crystal's structure or ground state is in some doubt; see the notes after the results.", "values": {"unscreened_plasma_energy_of_free_electrons_eV": 1.79, "lowest_plasmon_eV": 19.71, "interband_onset_eV": null, "reflectance_percent": {"450 nm": 53, "550 nm": 56, "633 nm": 58, "650 nm": 58}, "permittivity_at_633_nm": {"ε1": 4.5, "ε2": 30}, "interband_ε2": {"0.5 eV": 69, "0.75 eV": 39, "1 eV": 35, "1.25 eV": 34, "1.5 eV": 32, "2 eV": 29, "3 eV": 20, "5 eV": 9.2}, "colour_CIELAB": {"L*": 80, "a*": 0, "b*": 2, "C*": 2}, "sunlight_absorbed_by_an_opaque_piece_percent": 42, "daylight_through_a_10_nm_film_percent": 17, "absorption_of_a_small_sphere_in_water_um2_per_um3": {"400 to 700 nm": 11, "700 to 1350 nm": 3.6}, "mean_interband_ε2_from_800_to_2500_nm": 39}, "structure": {"cell": {"a": 6.943}, "sites": [["Ta", "12d", 0.125, 0.2059, 0.4559], ["Al", "8c", 0.0658, 0.0658, 0.0658]], "relaxed_in": "r²SCAN", "starting_structure": "a guess, made by putting other elements into another crystal's structure, and relaxing or resizing it with learned potentials"}, "ground_state": {"method": "r²SCAN", "program": "dft", "energy_above_hull_meV_per_atom": 8, "magnetic_order": "none"}, "notes_on_the_results": {"notes": ["The mean ε₁ first rises through zero at 0.63 eV, but with an ε₂ of 46 that is too damped to count as a plasmon. The lowest zero that is sharp, or has little loss, is the plasmon at 19.71 eV.", "The mean ε₂ of the transitions between bands is already over 1 at 0.3 eV, the lowest energy that is looked at, so no onset is given. A clear window, in which it stays under 1 just above the plasmon, is looked for only where the plasmon lies under 5 eV.", "The absorption of a small sphere of it in water has no strong, clear peak between 0.5 and 5 eV, but rises to 57 μm² per μm³ by 5 eV. The sphere's plasmon needs ε₁ near −3.5 and a small ε₂.", "The remaining notes are on the crystal's structure and ground state.", "Learned potentials relaxed some other structures of this formula and put them higher, and DFT didn't calculate them, so one may still be lower."]}, "run_times": {"this_property": ["r²SCAN single point with independent-particle optics (20 atoms, 256 k-points, 252 bands, k·p interpolation between the k-points): 2.2 min on 4 vCPUs (AMD EPYC)."]}}